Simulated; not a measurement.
{"formula": "In2Ga4Sn", "space_group": "Cmmm", "property": "Bader charges", "method": {"name": "r²SCAN, with Bader's analysis of the density", "program": "our DFT code", "known_error": "In our tests on over 100 crystals, our DFT code's and VASP's mean charges of an element differed by 0.01 e in the median, and by about 0.3 e at most, in perchlorates, where our DFT code's match a calculation with all the electrons."}, "notes": ["Sites are numbered by element in the order of the structure's list, and are given only where an element's atoms differ by 0.05 e or more.", "A Bader charge is not an oxidation state: in a salt it's usually smaller, and in an alloy it also counts how the atoms share the space.", "Our own script averages the atoms' charges, and gives any maximum of the density on a bond between two like atoms of a non-metal or metalloid to those atoms.", "Electrons between the atoms, as in an electride, count as an atom's unless the density has a maximum there.", "The values leave out spin–orbit coupling.", "The remaining notes are on the crystal's structure and ground state.", "r²SCAN puts grey tin, the reference for Sn, about 0.1 eV per atom too far below white tin, the metal (against the real difference in Mehl et al., arXiv:2010.07168). So a metal's formation energy can be about 0.1 eV too high for each Sn atom, as our fit to measured intermetallics also finds, with a wide scatter. That changes its energy above the hull only where elemental Sn is a competing phase."], "caution": "The crystal's structure or ground state is in some doubt; see the notes after the results.", "values": {"mean_charges_e": {"In": 0.12, "Ga": -0.08, "Sn": 0.09}, "charges_of_unlike_sites_e": {"Ga1": -0.06, "Ga2": -0.11}, "mean_basin_volumes_Å3": {"In": 25.6, "Ga": 19.5, "Sn": 24.6}}, "structure": {"cell": {"a": 3.844, "b": 25.647, "c": 3.122}, "sites": [["In", "4i", 0, 0.2014, 0], ["Ga", "4i", 0, 0.0754, 0], ["Ga", "4j", 0, 0.3707, 0.5], ["Sn", "2c", 0.5, 0, 0.5]], "relaxed_in": "r²SCAN", "starting_structure": "a calculated one from the Alexandria database"}, "ground_state": {"method": "r²SCAN", "program": "our DFT code", "energy_above_hull_meV_per_atom": 131, "magnetic_order": "none"}, "notes_on_the_results": {"notes": ["The remaining notes are on the crystal's structure and ground state.", "The crystal's relaxation moved far from the starting structure."]}, "run_times": {"this_property": ["Our DFT code, r²SCAN single point with Bader charges (7 atoms, 560 k-points): 26 s on 4 vCPUs (AMD EPYC)."]}}